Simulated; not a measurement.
{"molecule": "ZrCp2Me2", "what": "How bis(cyclopentadienyl)dimethylzirconium ionises, takes up an electron and breaks into ions, in the gas", "formula": "C12H16Zr", "ligands": {"Cp": "cyclopentadienyl", "Me": "methyl"}, "about": "Each species is calculated as one molecule in vacuum, in its lowest form found. Molecules are chosen to fill series, and some have never been made.", "series": ["The ions of MCp2Me2, in the gas", "The ions of ZrCpₙMe2, in the gas", "The ions of ZrCp₄₋ₙMeₙ, in the gas", "The ions of ZrCp2Meₙ, in the gas", "Ions by the loss of Cp from MCp2Me2, in the gas", "Ions by the loss of Cp from ZrCp2Meₙ, in the gas", "Ions by the loss of Me from MCp2Me2, in the gas", "Ions by the loss of Me from ZrCpₙMe2, in the gas", "Ions by the loss of Me from ZrCp₄₋ₙMeₙ, in the gas"], "method": {"program": "PySCF 2.15.1, with density fitting. Our own code converges most of its orbitals, by direct minimisation, moves the atoms, and does some of its sums in a faster order.", "structures": "Relaxed in ωB97X-D3(BJ) and def2-TZVP (def2-SVP on C and H past 12 atoms), with core potentials beyond Kr, and with diffuse s and p functions for an anion. Differences of its forces gave the harmonic vibrations. Hirshfeld's charges and spins rest on spherical, spin-restricted Hartree–Fock atoms in their ground configurations, with fractional fillings.", "search": "A neutral's shapes, conformers and spins were searched with the learned potential OrbMol-v2, and then with DFT. Each ion was relaxed in its likely spins, first in def2-SVP, from the neutral's structure, from forms that the potential proposed and, with up to 8 atoms, from stretched and bent ones. It's the lowest form that any start reached, even if its bonds changed. Other isomers weren't searched for, and may lie lower.", "energies": "Differences of single points on those structures, with all electrons and scalar relativity (X2C), in x2c-TZVPPall with diffuse s, p and d functions (on H, x2c-TZVPall with a diffuse s). Each electronic state is the lowest found in ωB97X-D3(BJ), and the other methods start from it. Open shells are unrestricted, and so is a singlet where that was found to lower it. The main method is ωB97M-V, whose VV10 term is added after convergence, and B2GP-PLYP is a double hybrid. Each species has the spin that is lowest in ωB97M-V, unless all three other functionals put another lower. PBE0, and r²SCAN more so, tend to spread a hole or an extra electron too widely, which makes such ions too stable. An anion counts only if it holds its electron, in ωB97M-V and at its own structure, since the energy of one that doesn't depends on the basis.", "shared_terms": "Every method's value includes the same spin–orbit shift, from two-component X2C with Boettger's screening, in a split-valence basis, with 30% exact and 70% non-collinear Slater exchange, whose spin part is scaled where a transition metal's spin would otherwise change. In tests that scaling itself lowered a state by up to 0.14 eV (2% of an ionisation energy), and which states had it isn't recorded. The shift can also miss much of a degenerate level's lowering, which matters most in small radicals of heavy metals. Adiabatic values and thresholds are for 0 K, with the same unscaled zero-point energies. Vertical ones have none. An affinity is positive where the anion lies below the neutral.", "neutrals_whose_search_was_refined_in_PBE0-D3(BJ)_in_dft": ["ZrCp2Me2", "ZrCpMe2", "Cp", "ZrCp2Me", "CH3"]}, "checks_against_measurements": ["On 24 measured vertical ionisation energies of transition metals' compounds (d⁰ and d¹⁰ halides and oxides, metallocenes and two carbonyls), ωB97M-V is off by a mean of 0.22 eV (2.3%), which passes the limit of 5% that was set beforehand, as do its trends. It had no case like this one, so this counts as unchecked.", "On 23 measured adiabatic ionisation energies of transition metals' compounds (small oxides, carbonyls, Cp compounds and three monofluorides), ωB97M-V is off by a mean of 0.22 eV (2.9%), which passes the limit of 5% that was set beforehand, as do its trends. It had no case like this one, so this counts as unchecked.", "On 36 measured adiabatic electron affinities of transition metals' compounds (mostly oxides and carbonyls, with only two halides), ωB97M-V is off by a mean of 0.20 eV (9.8%), which passes the limit of 12% that was set beforehand, as do its trends. It had no case like this one, so this counts as unchecked.", "On 14 measured vertical detachment energies (two thirds of them of metal halides' closed-shell anions), ωB97M-V is off by a mean of 0.13 eV (2.7%), but that is too few to judge. It gave no value for 1 more. Its mean signed error is -2.0%, and its largest is 0.22 eV. Its differences between related molecules are 17% off, and 5 of the 5 that are clearly not zero have the right sign. The other methods' mean errors are PBE0-D3(BJ) 11.1% on 14, r²SCAN-D4 15.0% on 14, B2GP-PLYP-D3(BJ) 5.4% on 14, CCSD(T) 1.2% on 14.", "On 16 measured thresholds of dissociative ionisation (of halomethanes, three hydrides and three carbonyls), ωB97M-V is off by a mean of 0.25 eV (2.1%), which passes the limit of 3% that was set beforehand, as do its trends. It had no case like this one, so this counts as unchecked.", "Vertical affinities and the other thresholds have no check of their own."], "check_of_the_search": "120 of these molecules, of up to 25 atoms, were drawn at random and calculated again from other starts, with twice the search. Of 63 main-group ones, 59 kept their ionisation energies and adiabatic affinity within 0.05 eV (about 0.5% of an ionisation energy), and in 1 a value changed by over 0.2 eV or only one search found the ion. Of 57 with a transition metal, 54 kept their ionisation energies and adiabatic affinity within 0.05 eV (about 0.5% of an ionisation energy), and in none a value changed by over 0.2 eV or only one search found the ion.", "check_in_a_second_code": "Psi4 1.11 repeated ωB97M-V's single points for 56 small molecules drawn at random, from its own first guess and with no search for the electronic state. Of 99 adiabatic ionisation energies and affinities, 88 agree within 0.02 eV (about 0.2% of an ionisation energy, or 1% of an affinity), and 9 differ by over 0.1 eV. In 8 of those Psi4's total energies are the higher, as they would be if it stopped in a higher state. The median difference is 0.3 meV. ", "doubts": ["Some of these results are doubtful; see the notes after them."], "ionisation": {"vertical_ionisation_energy": {"eV": {"ωB97M-V": 8.58, "PBE0-D3(BJ)": 8.26, "r²SCAN-D4": 8.1, "B2GP-PLYP-D3(BJ)": 8.43}, "agreement": "They agree on its sign, and span 0.48 eV (6% of ωB97M-V's).", "of_which_eV": {"spin–orbit": -0.01}}, "adiabatic_ionisation_energy": {"eV": {"ωB97M-V": 7.7, "PBE0-D3(BJ)": 7.56, "r²SCAN-D4": 7.52, "B2GP-PLYP-D3(BJ)": 7.63}, "agreement": "They agree on its sign, and span 0.18 eV (2% of ωB97M-V's).", "of_which_eV": {"zero-point": -0.04, "spin–orbit": 0.0}}, "the_ion's_relaxation_from_the_neutral's_structure_in_ωB97M-V_eV": -0.85, "the_orbital_that_is_emptied_in_ωB97M-V": {"percent_on": {"C 2p": 72, "Zr 4d": 13, "Zr 5s": 5, "H 1s": 4}, "rms_radius_Å": 2.0, "without_that_electron_it_is_a": "doublet"}}, "attachment": {"adiabatic_electron_affinity": {"eV": {"ωB97M-V": 0.18, "PBE0-D3(BJ)": 0.21, "r²SCAN-D4": 0.26, "B2GP-PLYP-D3(BJ)": 0.13}, "agreement": "They agree on its sign, and span 0.13 eV (72% of ωB97M-V's).", "of_which_eV": {"zero-point": 0.12, "spin–orbit": 0.0}}, "anion's_vertical_detachment_energy": {"eV": {"ωB97M-V": 0.38, "PBE0-D3(BJ)": 0.42, "r²SCAN-D4": 0.45, "B2GP-PLYP-D3(BJ)": 0.33}, "agreement": "They agree on its sign, and span 0.12 eV (32% of ωB97M-V's).", "of_which_eV": {"spin–orbit": 0.0}}, "the_extra_electron's_orbital_in_the_relaxed_anion_in_ωB97M-V": {"percent_on": {"Zr 4d": 65, "C 2p": 25, "H 1s": 4}, "rms_radius_Å": 2.0, "without_that_electron_it_is_a": "singlet"}, "notes": ["At the neutral's structure, ZrCp2Me2⁻ isn't bound in these calculations, so no vertical affinity is given."]}, "breaking": {"a_threshold_is": "The least energy that an electron has to bring, for two parts at rest in their lowest forms. An ion can appear later than that, since no barrier or rate of breaking is calculated, and attachment happens only at the molecule's resonances, which aren't calculated either. A negative threshold means that the step gives out energy. To break a bond into neutrals or an ion pair, an electron usually has to excite the molecule first, which can take several eV more than the energy given. Only the breaks that are listed were calculated, and another, such as one within a ligand or the loss of H2 or HX, may need less.", "breaks": [{"parts": [{"species": "ZrCpMe2", "name": "(cyclopentadienyl)dimethylzirconium", "spins": {"ZrCpMe2": "doublet", "ZrCpMe2⁺": "singlet", "ZrCpMe2⁻": "singlet"}, "in_ωB97M-V_eV": {"adiabatic ionisation energy": 5.93, "adiabatic electron affinity": 0.3}}, {"species": "Cp", "name": "cyclopentadienyl radical", "spins": {"Cp": "doublet", "Cp⁺": "triplet", "Cp⁻": "singlet"}, "in_ωB97M-V_eV": {"adiabatic ionisation energy": 8.32, "adiabatic electron affinity": 1.78}}], "thresholds": [{"bond dissociation energy at 0 K": "ZrCp2Me2 → ZrCpMe2 + Cp", "eV": {"ωB97M-V": 4.35, "PBE0-D3(BJ)": 4.22, "r²SCAN-D4": 4.12, "B2GP-PLYP-D3(BJ)": 4.56}, "agreement": "They agree on its sign, and span 0.44 eV (10% of ωB97M-V's).", "of_which_eV": {"zero-point": -0.31, "spin–orbit": 0.0}}, {"dissociative ionisation": "e⁻ + ZrCp2Me2 → ZrCpMe2⁺ + Cp + 2 e⁻", "eV": {"ωB97M-V": 10.28, "PBE0-D3(BJ)": 10.07, "r²SCAN-D4": 9.99, "B2GP-PLYP-D3(BJ)": 10.44}, "agreement": "They agree on its sign, and span 0.45 eV (4% of ωB97M-V's).", "of_which_eV": {"zero-point": -0.24, "spin–orbit": 0.0}, "dissociation_energy_of_ZrCp2Me2⁺_into_these_in_ωB97M-V_eV": 2.58}, {"dissociative ionisation": "e⁻ + ZrCp2Me2 → ZrCpMe2 + Cp⁺ + 2 e⁻", "eV": {"ωB97M-V": 12.67, "PBE0-D3(BJ)": 12.46, "r²SCAN-D4": 12.31, "B2GP-PLYP-D3(BJ)": 12.74}, "agreement": "They agree on its sign, and span 0.43 eV (3% of ωB97M-V's).", "of_which_eV": {"zero-point": -0.23, "spin–orbit": 0.0}, "dissociation_energy_of_ZrCp2Me2⁺_into_these_in_ωB97M-V_eV": 4.97}, {"dissociative attachment": "e⁻ + ZrCp2Me2 → ZrCpMe2⁻ + Cp", "eV": {"ωB97M-V": 4.05, "PBE0-D3(BJ)": 3.99, "r²SCAN-D4": 3.87, "B2GP-PLYP-D3(BJ)": 4.17}, "agreement": "They agree on its sign, and span 0.30 eV (7% of ωB97M-V's).", "of_which_eV": {"zero-point": -0.39, "spin–orbit": 0.0}, "dissociation_energy_of_ZrCp2Me2⁻_into_these_in_ωB97M-V_eV": 4.23}, {"dissociative attachment": "e⁻ + ZrCp2Me2 → ZrCpMe2 + Cp⁻", "eV": {"ωB97M-V": 2.57, "PBE0-D3(BJ)": 2.49, "r²SCAN-D4": 2.43, "B2GP-PLYP-D3(BJ)": 2.72}, "agreement": "They agree on its sign, and span 0.29 eV (11% of ωB97M-V's).", "of_which_eV": {"zero-point": -0.31, "spin–orbit": 0.0}, "dissociation_energy_of_ZrCp2Me2⁻_into_these_in_ωB97M-V_eV": 2.75}, {"ion pair": "e⁻ + ZrCp2Me2 → ZrCpMe2⁺ + Cp⁻ + e⁻", "eV": {"ωB97M-V": 8.5, "PBE0-D3(BJ)": 8.34, "r²SCAN-D4": 8.3, "B2GP-PLYP-D3(BJ)": 8.6}, "agreement": "They agree on its sign, and span 0.30 eV (4% of ωB97M-V's).", "of_which_eV": {"zero-point": -0.24, "spin–orbit": 0.0}}]}, {"parts": [{"species": "ZrCp2Me", "name": "bis(cyclopentadienyl)(methyl)zirconium", "spins": {"ZrCp2Me": "doublet", "ZrCp2Me⁺": "singlet", "ZrCp2Me⁻": "singlet"}, "in_ωB97M-V_eV": {"adiabatic ionisation energy": 5.71, "adiabatic electron affinity": 0.17}}, {"species": "CH3", "name": "methyl radical", "spins": {"CH3": "doublet", "CH3⁺": "singlet", "CH3⁻": "singlet"}, "in_ωB97M-V_eV": {"adiabatic ionisation energy": 9.74, "adiabatic electron affinity": 0.05}}], "thresholds": [{"bond dissociation energy at 0 K": "ZrCp2Me2 → ZrCp2Me + CH3", "eV": {"ωB97M-V": 2.64, "PBE0-D3(BJ)": 2.52, "r²SCAN-D4": 2.42, "B2GP-PLYP-D3(BJ)": 2.64}, "agreement": "They agree on its sign, and span 0.22 eV (8% of ωB97M-V's).", "of_which_eV": {"zero-point": -0.21, "spin–orbit": 0.0}}, {"dissociative ionisation": "e⁻ + ZrCp2Me2 → ZrCp2Me⁺ + CH3 + 2 e⁻", "eV": {"ωB97M-V": 8.35, "PBE0-D3(BJ)": 8.21, "r²SCAN-D4": 8.17, "B2GP-PLYP-D3(BJ)": 8.29}, "agreement": "They agree on its sign, and span 0.18 eV (2% of ωB97M-V's).", "of_which_eV": {"zero-point": -0.15, "spin–orbit": 0.0}, "dissociation_energy_of_ZrCp2Me2⁺_into_these_in_ωB97M-V_eV": 0.65}, {"dissociative ionisation": "e⁻ + ZrCp2Me2 → ZrCp2Me + CH3⁺ + 2 e⁻", "eV": {"ωB97M-V": 12.37, "PBE0-D3(BJ)": 12.51, "r²SCAN-D4": 12.57, "B2GP-PLYP-D3(BJ)": 12.41}, "agreement": "They agree on its sign, and span 0.20 eV (2% of ωB97M-V's).", "of_which_eV": {"zero-point": -0.16, "spin–orbit": 0.0}, "dissociation_energy_of_ZrCp2Me2⁺_into_these_in_ωB97M-V_eV": 4.67}, {"dissociative attachment": "e⁻ + ZrCp2Me2 → ZrCp2Me⁻ + CH3", "eV": {"ωB97M-V": 2.46, "PBE0-D3(BJ)": 2.37, "r²SCAN-D4": 2.23, "B2GP-PLYP-D3(BJ)": 2.37}, "agreement": "They agree on its sign, and span 0.23 eV (9% of ωB97M-V's).", "of_which_eV": {"zero-point": -0.31, "spin–orbit": 0.0}, "dissociation_energy_of_ZrCp2Me2⁻_into_these_in_ωB97M-V_eV": 2.65}, {"dissociative attachment": "e⁻ + ZrCp2Me2 → ZrCp2Me + CH3⁻", "eV": {"ωB97M-V": 2.58, "PBE0-D3(BJ)": 2.6, "r²SCAN-D4": 2.55, "B2GP-PLYP-D3(BJ)": 2.68}, "agreement": "They agree on its sign, and span 0.13 eV (5% of ωB97M-V's).", "of_which_eV": {"zero-point": -0.24, "spin–orbit": 0.0}, "dissociation_energy_of_ZrCp2Me2⁻_into_these_in_ωB97M-V_eV": 2.77}, {"ion pair": "e⁻ + ZrCp2Me2 → ZrCp2Me⁺ + CH3⁻ + e⁻", "eV": {"ωB97M-V": 8.3, "PBE0-D3(BJ)": 8.29, "r²SCAN-D4": 8.3, "B2GP-PLYP-D3(BJ)": 8.34}, "agreement": "They agree on its sign, and span 0.05 eV (1% of ωB97M-V's).", "of_which_eV": {"zero-point": -0.18, "spin–orbit": 0.0}}]}], "notes": ["In ωB97M-V the lowest dissociative ionisation here is e⁻ + ZrCp2Me2 → ZrCp2Me⁺ + CH3 + 2 e⁻, at 8.35 eV. It's the lowest in the other methods too.", "In ωB97M-V the lowest dissociative attachment here is e⁻ + ZrCp2Me2 → ZrCp2Me⁻ + CH3, at 2.46 eV. It's the lowest in the other methods too."]}, "structures": [{"species": "ZrCp2Me2", "spin": "singlet", "in_ωB97X-D3(BJ)": {"parts": [{"part": "Zr", "count": 1, "Hirshfeld_charge_e": 0.49}, {"part": "Cp", "count": 2, "distances_Å": {"Zr–C": [2.498, 2.501, 2.523, 2.526, 2.527]}, "Hirshfeld_charge_e": -0.02}, {"part": "Me", "count": 2, "distances_Å": {"Zr–C": 2.262}, "Hirshfeld_charge_e": -0.23}], "angles_degrees": {"C–Zr–C": [98], "C–Zr–Cp": [105], "Cp–Zr–Cp": [133]}, "zero_point_energy_eV": 6.57, "atoms_Å": "Zr 0.000 0.000 0.000; C -1.222 -0.957 -1.995; C 0.074 -0.608 -2.448; C 0.202 0.798 -2.361; C -1.022 1.320 -1.859; C -1.904 0.233 -1.644; H -1.617 -1.969 -1.906; H 0.843 -1.304 -2.781; H 1.079 1.380 -2.644; H -1.251 2.371 -1.690; H -2.919 0.298 -1.255; C 0.762 2.284 0.672; C 0.261 1.691 1.855; C 1.108 0.605 2.190; C 2.142 0.535 1.227; C 1.925 1.566 0.280; H 0.340 3.148 0.161; H -0.631 1.997 2.399; H 0.970 -0.077 3.029; H 2.948 -0.196 1.205; H 2.554 1.783 -0.584; C 1.014 -2.019 0.104; H 1.205 -2.284 1.159; H 1.980 -2.080 -0.428; H 0.356 -2.796 -0.323; C -1.799 -0.503 1.274; H -2.338 -1.359 0.829; H -2.530 0.316 1.394; H -1.475 -0.802 2.286"}}, {"species": "ZrCp2Me2⁺", "spin": "doublet", "⟨S²⟩_in_ωB97M-V": 0.75, "starts_relaxed": {"by the learned potential": 28, "by DFT": 2}, "in_ωB97X-D3(BJ)": {"parts": [{"part": "Zr", "count": 1, "Hirshfeld_charge_e": 0.55, "Hirshfeld_spin": 0.13}, {"part": "Cp", "count": 1, "distances_Å": {"Zr–C": [2.446, 2.466, 2.481, 2.492, 2.493]}, "Hirshfeld_charge_e": 0.17, "Hirshfeld_spin": 0.02}, {"part": "Cp", "count": 1, "distances_Å": {"Zr–C": [2.45, 2.477, 2.483, 2.486, 2.488]}, "Hirshfeld_charge_e": 0.18, "Hirshfeld_spin": 0.02}, {"part": "Me", "count": 1, "distances_Å": {"Zr–C": 2.59}, "Hirshfeld_charge_e": 0.26, "Hirshfeld_spin": 0.82}, {"part": "Me", "count": 1, "distances_Å": {"Zr–C": 2.236}, "Hirshfeld_charge_e": -0.16, "Hirshfeld_spin": 0.0}], "angles_degrees": {"C–Zr–C": [90], "C–Zr–Cp": [103, 105, 109], "Cp–Zr–Cp": [134]}, "zero_point_energy_eV": 6.53, "atoms_Å": "Zr 0.000 0.000 0.000; C -1.402 -0.893 -1.857; C -0.048 -1.130 -2.222; C 0.587 0.122 -2.392; C -0.376 1.139 -2.132; C -1.608 0.507 -1.820; H -2.159 -1.653 -1.659; H 0.417 -2.106 -2.370; H 1.622 0.279 -2.697; H -0.209 2.213 -2.214; H -2.546 1.008 -1.583; C 2.261 0.259 1.003; C 2.066 1.359 0.142; C 0.994 2.139 0.662; C 0.559 1.537 1.872; C 1.322 0.362 2.071; H 3.019 -0.518 0.884; H 2.639 1.580 -0.758; H 0.614 3.070 0.239; H -0.227 1.910 2.526; H 1.233 -0.320 2.918; C 0.161 -2.505 0.637; H -0.285 -2.090 1.553; H 1.248 -2.466 0.493; H -0.414 -3.244 0.075; C -1.919 0.147 1.138; H -2.672 -0.552 0.737; H -2.361 1.157 1.079; H -1.782 -0.071 2.211"}}, {"species": "ZrCp2Me2⁻", "spin": "doublet", "⟨S²⟩_in_ωB97M-V": 0.75, "starts_relaxed": {"by the learned potential": 28, "by DFT": 2}, "in_ωB97X-D3(BJ)": {"parts": [{"part": "Zr", "count": 1, "Hirshfeld_charge_e": 0.39, "Hirshfeld_spin": 0.57}, {"part": "Cp", "count": 2, "distances_Å": {"Zr–C": [2.468, 2.49, 2.514, 2.545, 2.561]}, "Hirshfeld_charge_e": -0.34, "Hirshfeld_spin": 0.17}, {"part": "Me", "count": 2, "distances_Å": {"Zr–C": 2.353}, "Hirshfeld_charge_e": -0.36, "Hirshfeld_spin": 0.04}], "angles_degrees": {"C–Zr–C": [82], "C–Zr–Cp": [105, 107], "Cp–Zr–Cp": [136]}, "zero_point_energy_eV": 6.448, "atoms_Å": "Zr 0.000 0.000 0.000; C -0.961 -1.006 -2.131; C 0.109 -0.133 -2.484; C -0.298 1.191 -2.141; C -1.605 1.127 -1.572; C -2.004 -0.236 -1.578; H -0.950 -2.092 -2.221; H 1.049 -0.424 -2.952; H 0.277 2.098 -2.321; H -2.196 1.968 -1.206; H -2.933 -0.626 -1.164; C 1.314 2.058 0.353; C 0.443 1.956 1.478; C 0.873 0.834 2.244; C 1.983 0.251 1.599; C 2.265 0.996 0.422; H 1.281 2.838 -0.406; H -0.383 2.623 1.725; H 0.388 0.455 3.142; H 2.498 -0.656 1.914; H 3.068 0.795 -0.288; C 0.775 -2.213 0.202; H 0.933 -2.474 1.267; H 1.727 -2.420 -0.331; H 0.025 -2.934 -0.178; C -1.689 -0.787 1.436; H -2.209 -1.655 0.983; H -2.467 -0.039 1.695; H -1.261 -1.156 2.388"}}], "notes_on_the_results": {"doubts": ["The methods disagree on the spin of ZrCpMe2⁻: the triplet is lower in PBE0-D3(BJ) and r²SCAN-D4, by up to 0.16 eV. The relaxed ZrCpMe2⁻ is taken as the singlet in every method.", "The methods disagree on the spin of ZrCp2Me⁻: the triplet is lower in PBE0-D3(BJ) and r²SCAN-D4, by up to 0.10 eV. The relaxed ZrCp2Me⁻ is taken as the singlet in every method."]}, "run_times": ["ωB97X-D3(BJ) relaxations of a neutral species, with its vibrations, and its single points in four functionals and with spin–orbit coupling, and its ions at that structure, its Hartree–Fock orbitals and its dipole in small fields, in PySCF, 2 runs (25 to 29 atoms): 2,250 to 5,875 s each on 16 vCPUs (AMD EPYC, Intel Xeon).", "search over the ions' shapes, conformers and spins, with the learned potential OrbMol-v2, 5 runs (4 to 29 atoms): 24 to 603 s each on 4 vCPUs (AMD EPYC).", "ωB97X-D3(BJ) relaxations of a cation, with its vibrations, and its single points in four functionals and with spin–orbit coupling, in PySCF, 2 runs (25 to 29 atoms): 2,149 to 2,830 s each on 16 vCPUs (AMD EPYC).", "ωB97X-D3(BJ) relaxations of an anion, with its vibrations, and its single points in four functionals and with spin–orbit coupling, in PySCF, 2 runs (25 to 29 atoms): 3,111 to 4,049 s each on 16 vCPUs (AMD EPYC, Intel Xeon).", "ωB97X-D3(BJ) relaxations of a neutral species, with its vibrations, and its single points in four functionals and with spin–orbit coupling, and its ions at that structure, its Hartree–Fock orbitals and its dipole in small fields, in PySCF (19 atoms): 1,809 s on 8 vCPUs (AMD EPYC).", "ωB97X-D3(BJ) relaxations of a cation, with its vibrations, and its single points in four functionals and with spin–orbit coupling, in PySCF (19 atoms): 1,029 s on 8 vCPUs (AMD EPYC).", "ωB97X-D3(BJ) relaxations of an anion, with its vibrations, and its single points in four functionals and with spin–orbit coupling, in PySCF (19 atoms): 1,763 s on 8 vCPUs (AMD EPYC).", "ωB97X-D3(BJ) relaxations of a neutral species, with its vibrations, and its single points in four functionals and with spin–orbit coupling, and its ions at that structure, its Hartree–Fock orbitals and its dipole in small fields, in PySCF, 2 runs (4 to 10 atoms): 35 to 519 s each on 4 vCPUs (AMD EPYC).", "ωB97X-D3(BJ) relaxations of a cation, with its vibrations, and its single points in four functionals and with spin–orbit coupling, in PySCF, 2 runs (4 to 10 atoms): 17 to 537 s each on 4 vCPUs (AMD EPYC).", "ωB97X-D3(BJ) relaxations of an anion, with its vibrations, and its single points in four functionals and with spin–orbit coupling, in PySCF, 2 runs (4 to 10 atoms): 29 to 441 s each on 4 vCPUs (AMD EPYC)."]}